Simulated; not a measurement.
{"material": "amorphous Si₃₆Ca₃₅Al₂₉ oxide", "nominal_atomic_percent": {"Al": 11.58, "Ca": 13.97, "O": 60.08, "Si": 14.37}, "how_its_cells_were_made": "The learned potential PET-MAD-S 1.6 cooled 6 melts of about 102 atoms (starting temperature 3700 to 4300 K) at 82 to 95 K/ps, with its pressure corrected to DFT's, to 45% of their starting temperature, and then to 300 K in a few ps. VASP, in r²SCAN+rVV10 without spin, then relaxed each glass's atoms and volume at 0 K. Springs kept the hot anions from pairing. So fast a quench leaves more disorder than a real glass has, and the composition may really crystallise or unmix.", "cell": "Number 2 of 6. One cell's values scatter about the glass's.", "atoms_in_the_cell": {"Al": 12, "Ca": 14, "O": 62, "Si": 15}, "structure": {"method": "A learned potential's quench, last relaxed in r²SCAN+rVV10 by our DFT code.", "cubic_cell_side_angstrom": 11.034, "positions_angstrom": {"Al": [[3.09, 3.49, 10.04], [8.39, 2.61, 7.79], [5.93, 2.08, 9.66], [10.58, 7.11, 8.28], [7.27, 5.18, 2.73], [2.16, 2.59, 3.3], [8.59, 3.14, 4.6], [2.81, 0.15, 1.28], [4.88, 7.84, 8.9], [5.64, 0.69, 1.48], [4.11, 3.48, 7.24], [6.29, 5.37, 5.53]], "Ca": [[8.77, 0.3, 5.56], [8.84, 0.38, 10.53], [0.12, 10.07, 2.71], [9.78, 6.95, 4.76], [3.19, 5.45, 4.49], [0.13, 2.65, 0.83], [7.81, 8.43, 8.04], [3.38, 8.67, 2.86], [0.26, 3.91, 6.55], [7.38, 5.22, 10.23], [6.45, 8.63, 0.41], [2.14, 5.53, 1.08], [5.37, 2.36, 4.59], [1.22, 9.87, 10.18]], "O": [[4.79, 9.28, 10.01], [3.61, 3.36, 3.72], [7.87, 1.76, 3.73], [1.38, 8.82, 7.03], [0.88, 6.05, 8.08], [6.39, 8.75, 4.86], [5.6, 2.31, 2.13], [5.35, 6.44, 4.49], [3.01, 0.28, 10.51], [8.98, 6.4, 8.65], [3.74, 8.87, 5.75], [1.49, 2.77, 9.88], [5.27, 0.6, 8.48], [1.17, 3.91, 2.54], [5.57, 8.17, 2.4], [5.42, 0.71, 10.75], [10.56, 10.67, 6.5], [1.95, 9.67, 1.39], [9.23, 7.16, 0.6], [9.93, 3.78, 3.74], [10.87, 4.97, 0.34], [5.19, 4.25, 6.14], [5.42, 10.83, 5.99], [6.14, 3.42, 10.85], [10.15, 2.84, 8.52], [11.01, 0.69, 9.76], [5.75, 4.95, 1.9], [7.58, 10.55, 7.39], [7.73, 4.24, 8.07], [1.37, 2.19, 4.88], [2.71, 5.21, 9.87], [10.53, 6.05, 2.67], [9.59, 5.29, 6.33], [9.16, 10.61, 3.46], [10.78, 8.15, 9.67], [1.26, 1.81, 7.47], [6.17, 7.03, 9.75], [10.3, 9.67, 0.65], [2.73, 6.66, 2.75], [9.15, 2.54, 6.13], [2.3, 10.94, 5.83], [7.25, 0.03, 1.65], [8.42, 4.93, 1.43], [4.3, 10.87, 2.13], [8.3, 9.13, 10.16], [7.28, 6.37, 6.58], [6.74, 1.92, 6.7], [4.42, 3.02, 8.94], [3.68, 3.59, 0.68], [9.44, 1.41, 1.49], [2.78, 4.64, 7.3], [3.23, 10.17, 8.26], [0.83, 5.31, 4.81], [10.0, 8.08, 6.89], [7.62, 1.81, 9.2], [3.61, 2.07, 6.35], [5.64, 8.55, 7.44], [3.4, 7.13, 8.32], [7.65, 6.82, 3.39], [7.26, 4.34, 4.35], [0.11, 8.76, 4.64], [1.8, 1.36, 2.07]], "Si": [[8.45, 0.72, 2.57], [2.13, 1.48, 6.13], [0.0, 9.21, 6.19], [9.81, 5.75, 1.21], [5.24, 3.59, 1.19], [9.66, 8.52, 10.81], [8.42, 5.52, 7.38], [2.72, 9.7, 6.8], [6.24, 7.58, 3.71], [2.45, 5.82, 8.39], [5.33, 9.2, 6.01], [4.29, 10.79, 9.59], [0.43, 1.97, 8.9], [0.15, 4.74, 3.49], [6.31, 0.47, 7.21]]}}, "density": {"method": "The volume that VASP's r²SCAN+rVV10 gave after the learned potential's quench.", "known_error": "It was 4% from the measured density (root mean square) in 45 oxide glasses and dense films.", "g_per_cm3": 2.84}, "thermal_conductivity": {"method": "Calculated by the harmonic theory of Allen and Feldman, in r²SCAN+rVV10 without spin, by our plane-wave PAW DFT code. That relaxed the cell's atoms again at its volume, to 0.003 eV/Å, and found its force constants by perturbation theory, at 500 eV and Γ. They were interpolated to 4×4×4 wavevectors, with the long-ranged forces of the Born charges. A mode's diffusivity sums its couplings to the others by the heat flux, and we gave that sum's delta function a Gaussian's standard deviation of 1.3 meV, which is four spacings of the lower half of the modes. The modes have Bose–Einstein statistics, and the structure is frozen at every temperature. Anharmonicity, the long free paths of sound waves, any electrons' heat and a film's interfaces are left out.", "known_error": "It usually reads low, and it failed its check on films. For about 55 bulk oxide glasses at room temperature, it gave a median 0.8 of the measured value, and 0.65 to 1.1 for eight in ten. About a quarter of those were measured as diffusivities, which we multiplied by our own heat capacities. For 19 oxide and nitride films the median was 0.8 too, but that range was 0.5 to 1.6, and it predicted the changes between one laboratory's films no better than assuming none. In–Zn and In–Ga–Zn oxides read 0.45 to 0.75, and no oxide of Hf or Zr could be checked. Other temperatures are nearly unchecked, and the cold values can be much lower still, as Si₃N₄'s was at 100 K.", "at_300_k_w_per_m_k": 0.921, "along_x_y_and_z_at_300_k_w_per_m_k": [0.967, 0.874, 0.922], "by_temperature_w_per_m_k": {"100 K": 0.467, "150 K": 0.653, "200 K": 0.776, "250 K": 0.86, "300 K": 0.921, "400 K": 1.0, "500 K": 1.05, "600 K": 1.08}}, "dielectric_response": {"method": "Perturbation theory in r²SCAN+rVV10 by our DFT code, on a shifted 2×2×2 mesh, with the ions' part from the harmonic modes at Γ. One soft mode can dominate that part in a cell.", "known_error": "These weren't themselves checked against measurements. In 356 oxide cells both constants were a median 2% above those of a method in VASP, whose static constant erred by about 25% against measured oxides. That one was 1.6 to 1.8 times too high for five of nine films with much La or Zr, and only 0.4 to 0.6 of the four highest measured constants, those of Nb₂O₅, SrTa₂O₆, LaLuO₃ and a bismuth borate.", "electronic_dielectric_constant": 2.68, "static_dielectric_constant": 8.58, "mean_born_charges_e": {"Al": 2.65, "Ca": 2.34, "O": -1.79, "Si": 3.1}}, "run_times": ["r²SCAN+rVV10 relaxation, perturbation theory with a field and Allen–Feldman sums in our DFT code (103 atoms): 419 s on 16 vCPUs (AMD EPYC)."]}